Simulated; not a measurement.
{"formula": "Ti2SnO6", "space_group": "P-31m", "property": "point defect", "of": {"defect": "N on O's site"}, "method": {"name": "r²SCAN supercell at one k-point, searched from several starting structures in PBEsol, relaxed in VASP, given its energies by single points in our DFT code, corrected for its size, and set against HSE06's band edges", "program": "VASP 6.6.1 for the supercells' structures, with our DFT code for their energies, our DFT code for the band edges and the permittivity, our DFT code for the search for higher spins, and pydefect 0.10.1 for the correction", "known_error": "Twenty-four acceptors' levels were 0.26 eV from measured ones on average, and mostly too deep; formation energies were 0.5 eV off for Schottky and Frenkel pairs, nearly all in halides, and a like calculation of neutral oxygen vacancies was 0.8 eV off. All those tests but the oxygen vacancies' had VASP's energies for the supercells, and not our DFT code's. For those energies the cells weren't relaxed again in our DFT code, which would usually change the energies only slightly. A capture's relaxation and emission peak are more sensitive to that."}, "notes": ["Charges from +3 to −1 were calculated, in a supercell of 72 atoms whose images lie 10.0 Å apart. There, at one mean-value k-point, away from Γ, VASP relaxed 15 defect structures with PBEsol, and then, with r²SCAN, the best at each charge that the defect held. A relaxation stops, often at its first step in the second functional, once it is predicted to gain under 4 meV more in the first or 8 meV in the second, and that gain is counted. One that runs out of steps may have up to 50 meV left. The size correction (after Kumagai and Oba) uses a static permittivity of 18 to 58 by axis.", "The remaining notes are on the crystal's structure and ground state.", "The gap in r²SCAN is typically 20 to 30% too narrow, by our tests."], "caution": "Some of these results are doubtful; see the notes after them.", "values": {"host_band_gap_eV": 3.47, "stable_charges": null, "transition_levels": [{"charges": "+3/+2", "above_valence_band_eV": null, "below_conduction_band_eV": null}, {"charges": "+2/+1", "above_valence_band_eV": null, "below_conduction_band_eV": null}, {"charges": "+1/-1", "above_valence_band_eV": null, "below_conduction_band_eV": null}], "formation_energy_with_fermi_level_at_valence_band_top_eV": {"+3": null, "+2": null, "+1": null, "0": 3.0, "-1": 4.87}, "formation_energy_with_fermi_level_in_mid_gap_eV": null, "growth_for_these_energies": {"favours_the_defect": "most", "chemical_potentials_from_elements_at_0_K_eV": {"N": -1.03, "O": -2.8}, "in_equilibrium_with": ["the phases into which the crystal would decompose, in its place", "N₂ gas at 1000 K and 1 bar", "elemental Sn", "solid SnO₂ from the Materials Project"]}, "unpaired_electrons": {"+3": null, "+2": null, "+1": 0, "-1": 0}, "capture_of_a_carrier": {"charge_before": -1, "captures": "hole", "zero_phonon_line_eV": 1.87, "relaxation_energy_eV": 1.01, "mean_phonon_energy_meV": 61, "huang_rhys_factor": 16.5, "classical_barrier_to_nonradiative_capture_eV": 0.18, "emission_peak_if_radiative_eV": 0.86, "emission_width_at_300_K_eV": 0.64}}, "structure": {"cell": {"a": 5.012, "c": 4.449}, "sites": [["Ti", "2c", "1/3", "2/3", 0], ["Sn", "1b", 0, 0, 0.5], ["O", "6k", 0.3435, 0, 0.2356]], "relaxed_in": "r²SCAN", "starting_structure": "a calculated one from the Alexandria database"}, "ground_state": {"method": "r²SCAN", "program": "our DFT code", "energy_above_hull_meV_per_atom": 45, "magnetic_order": "none"}, "notes_on_the_results": {"notes": ["Aligned by the mean electrostatic potential, HSE06's valence-band top lies 0.69 eV below r²SCAN's, and its conduction-band bottom 0.39 eV above r²SCAN's, whose gap is 2.39 eV with the supercell's settings. These values leave out spin–orbit coupling, which hardly changes the ground state's gap. Unless it is said below, a deep level stays put while those edges move, so its depth changes by that edge's shift.", "The formation energies and levels are from single points in our DFT code with r²SCAN, at the same k-point, on the structures that VASP relaxed: the perfect cell's and the defect's at charges of +3, +2, +1, 0 and −1. The elements' energies are our DFT code's too, as the chemical potentials are. The structures, the spins, the orbitals that decide which states count and the relaxation that follows a capture are VASP's. So are r²SCAN's own gap and band edges above, and the energy by which the perfect crystal traps a carrier, which therefore compares only roughly with the energies here.", "At a charge of −1, it has 2 Ti at 1.87 Å and 1 Sn at 2.07 Å, where O had 2 Ti at 1.95 Å and 1 Sn at 2.09 Å. At a charge of +2, with one unpaired electron and 60% of the atoms' spin on one N, it has 1 O at 1.33 Å and 1 Sn at 2.24 Å, where O had 2 Ti at 1.95 Å and 1 Sn at 2.09 Å (of which 2 Ti are now 2.38 Å away), and lies 0.7 Å off the site, and one O atom has moved 0.8 Å towards the defect's site. At a charge of +3, with two unpaired electrons and 60% of the atoms' spin on one N, it has 1 O at 1.26 Å, where O had 2 Ti at 1.95 Å and 1 Sn at 2.09 Å (of which 2 Ti are now 2.52 Å away and 1 Sn is now 2.48 Å away), and lies 0.9 Å off the site.", "These energies put the crystal 45 meV per atom above its competing phases of other formulas, so it is taken as level with them, which narrows the chemical potentials' range or fixes them.", "Where a closed shell's last filled and first empty orbitals lay close in energy and were at least partly localised, our DFT code relaxed it in r²SCAN both without spin and as a triplet. For the charge of +3, where they lay 0.89 eV apart, the triplet was then relaxed in VASP too, and there it lies 0.22 eV lower than the closed shell, and so takes its place. No state with opposed spins and no net moment was sought.", "At a charge of −1 the defect can capture a hole from the valence-band top, which frees 1.87 eV. The atoms then move, by 1.8 amu^½ Å in mass-weighted distance, and give 1.01 eV to phonons, so the emission peaks at 0.86 eV. Of that relaxation, 0.31 eV is the correction for the cell's size, mostly for the ions' polarisation beyond it. The motion and its forces are only those within the cell. By the forces that set off that motion, the phonons' mean energy is 61 meV, and so the Huang–Rhys factor is 16. That makes the band 0.59 eV wide at half its height in the cold, and 0.64 eV at 300 K. The two states' parabolas cross 0.18 eV up, which is the classical barrier to capture without light. Any error in HSE06's gap passes into these energies. This capture is at the level (0/−1), 1.87 eV above the valence-band top and 1.60 eV below the conduction-band bottom. That isn't among the levels above, since the state at a charge of 0 misses being stable by 0.08 eV where it comes nearest. In that state, with one unpaired electron and 70% of the atoms' spin on one N, it has 2 Ti at 2.02 Å and 1 Sn at 2.10 Å, where O had 2 Ti at 1.95 Å and 1 Sn at 2.09 Å. Stiff modes rule the phonons' mean energy, so the Huang–Rhys factor is a lower bound. The hole is taken from its band's edge, though by this method it first traps itself in this crystal, by 0.49 eV, which would lower the zero-phonon line by as much. In our tests in GaN, this method's emission peaks were 0.15 to 0.9 eV too low.", "The closed shell at a charge of +1 came out unstable beside a stable open one, from whose structure it wasn't started. So a lower form or spin of it may have been missed, and its energy and levels aren't settled. That charge may be the lowest in mid-gap, so the energy there isn't settled.", "These numbers aren't settled, and are only for information. With the Fermi level at the valence-band top, the formation energy came out at 1.14 eV at a charge of +1.", "N₂ and O₂ are taken as no richer than at 1000 K and 1 bar, and all else is at 0 K. With the Fermi level near enough to the valence-band top its energy is below zero, so it would form until it had pushed the Fermi level back.", "Its structure at a charge of +1 isn't described here, and may differ by bonds that are broken or made. No charge more positive than +3 was calculated, though it may reach one, so a level may be missing, and the formation energy too high. Each charge's spin was chosen at a k-point that splits degenerate levels, and in PBEsol unless another came close there or a triplet was run as above, so a higher one may be the true one. Only the nearest neighbours are listed, so longer bonds may be left out. In such a compound of Ti, HSE06's gap may be too wide as well as too narrow, and the levels' depths err with it. The edges' error also passes into the formation energies of charged states, and of those with a shallow or localised carrier.", "With two or more holes, this defect may have a lower structure than the search found, since the atoms around it can then bond or move in more ways than were tried. So the values that this is likeliest to change aren't given, and the others are for the structures that were found."]}, "run_times": {"this_property": ["Our DFT code, r²SCAN single point, 7 runs: from 5 s (9 atoms, 5×5×5 k-mesh) to 3.1 min (72 atoms, 1 k-point, spin-polarised, charged cell) on 4 vCPUs (Intel Xeon), summing to 8.3 min.", "Our DFT code, HSE06 single point with band energies (9 atoms, 5×5×5 k-mesh, bands at 5 k-points): 22 s on 16 vCPUs (AMD EPYC).", "Our DFT code, r²SCAN single point with band energies (9 atoms, 252 k-points, bands at 4 k-points): 5 s on 4 vCPUs (Intel Xeon 6975P-C).", "Our DFT code, r²SCAN DFPT Γ-point phonons, permittivity and Born charges with their ground state (9 atoms, 150 k-points, further k-points of its own for the field's response): 42 s on 4 vCPUs (Intel Xeon 6975P-C).", "pydefect, finite-size charge corrections, 19 runs: 2 to 3 s each on 4 vCPUs, summing to 48 s.", "Our DFT code, r²SCAN relaxation of a supercell's atoms, to compare its spins, 2 runs (72 atoms, 1 k-point): 80 s (3 steps) and 3.7 min (spin-polarised, 5 steps) on 4 vCPUs (Intel Xeon).", "Its runs, timed or not, include those on the perfect crystal, and any on an element, but not those behind its hull of competing phases."]}}